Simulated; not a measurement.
{"material": "amorphous SiO₂/largely crystalline HfO₂ with an oxide layer of Mg", "family": "dipole layers between amorphous silica and largely crystalline hafnia", "design": {"dopant": "Mg", "codopant": null, "share": 50}, "added_cations_1e14_per_cm2": {"Mg": 7.26}, "method": "Learned potentials made this structure. NEP89 quenched the two films, and PET-MAD relaxed them, and then, with every mass set to 25 u, melted the middle of the stack at 5000 K, held it at 3200 K for 4.5 ps, cooled it to 1400 K in 9 ps and then to 100 K, and relaxed it. r²SCAN at 500 eV (PAW, Γ point, dipole correction) then relaxed it for up to 12 steps, towards 0.12 eV/Å. Atoms tagged 0 stayed where the potentials put them, and those tagged 2 moved as one body. A threshold shift is the vacuum step of a blank, which is the same stack with a layer of HfO₂, less this stack's.", "check_against_measurements": "This method missed its check: for six elements, differences between mean shifts were 0.32 V off, where 0.25 was allowed and predicting no change gives 0.44. That supports a large change's direction, and not its size. The other quantities are unchecked.", "limits": "There is no silicon channel, gate metal or fixed charge, and the layer was put at the interface by hand. The potentials have no explicit long-range electrostatics. PET-MAD's energies favour large dipoles more than r²SCAN's do, so it probably exaggerates differences between layers. The slab's free faces can set its gap.", "note": "This is one small glass. Its step scatters by about 0.8 V from glass to glass, so only the mean of many is a prediction. A state's shares are as the DFT code divides it among the atoms, and another division would give other shares.", "caution": "Some of these results are doubtful; see the notes after them.", "zero_of_the_shifts": "The blank only adds HfO₂ to HfO₂, which should shift nothing, yet its vacuum step lies 0.26 ± 0.05 V from that of the stack with no layer, for an unknown cause. So the zero of these shifts is unsure by about that much, and those from the blank were mostly more negative than the measured ones.", "threshold_shift_of_all_cells_V": {"mean": -0.404, "standard_error": 0.085, "cells": 128, "mean_from_the_stack_with_no_layer": -0.139}, "r2SCAN": {"vacuum_step_hafnia_less_silica_eV": 0.467, "slab_gap_eV": 3.556, "highest_filled_state_shares": {"O": 0.95, "Si": 0.0, "Hf": 0.05, "Mg": 0.0}, "lowest_empty_state_shares": {"O": 0.63, "Si": 0.17, "Hf": 0.01, "Mg": 0.19}, "threshold_shift_V": -2.308, "largest_force_left_eV_per_angstrom": 0.095, "dopants": {"Mg": {"effective_coordination_number": 4.12, "oxygen_bond_angstrom": 2.024, "share_of_its_oxygens_on_Si": 0.5, "share_of_its_oxygens_on_Hf": 0.62}}, "Si_O_Si_bridges": 41, "oxygens_on_one_Si": 14, "O_O_bonds": 0}, "structure_from_the_learned_potentials": {"cell_angstrom": [10.5, 10.5, 28.0], "elements": "O Si O Si O O Si Si O Si O Si O O O O Si O O O O Si Si O O O Si O O O O O Si O O O O Si O O O O Si O O Si Si Si O O O Si O O Si O O O O O O Si Si O O O O O Si Si Si Si O Hf O O Hf O O O Hf Hf O O O Hf O Hf O Hf O O Hf O O O O Hf O O O O O Hf Hf O O Hf Hf O O Hf Hf O Hf O O Hf O O O O O O O O Hf O Hf O Hf O O O O O O Hf O O O Hf Hf Hf O O Mg O O O O Mg Mg O Mg Mg Mg O Mg Mg", "tags": "0011100001111100010101111001100101010111011010111111001101100000000000111122222221121211112122221211111121212222222221211112222111221212111121111111111111111111", "positions_angstrom": [[10.264, 2.8, 5.359], [2.263, 7.018, 6.904], [5.557, 8.245, 18.214], [7.415, 0.973, 13.429], [4.209, 8.668, 9.742], [3.798, 2.827, 8.148], [10.419, 5.594, 7.399], [8.931, 3.667, 5.868], [3.517, 6.931, 5.9], [3.469, 8.781, 14.051], [3.963, 0.718, 9.762], [3.696, 2.312, 9.752], [7.781, 3.878, 11.387], [1.378, 1.282, 13.002], [2.628, 7.058, 8.484], [5.298, 7.05, 7.724], [6.586, 6.3, 8.316], [8.254, 0.998, 14.796], [7.691, 7.498, 8.382], [9.134, 6.754, 10.672], [1.378, 5.684, 6.72], [1.106, 1.838, 11.531], [5.968, 9.114, 12.229], [8.841, 2.363, 9.664], [2.255, 2.441, 10.535], [4.754, 1.205, 6.207], [3.985, 2.627, 6.544], [8.323, 1.379, 12.12], [4.84, 3.028, 10.646], [5.816, 10.239, 8.178], [1.142, 0.468, 5.989], [6.631, 7.667, 12.219], [9.658, 3.0, 8.429], [4.454, 9.242, 12.809], [2.437, 2.69, 5.996], [2.989, 4.861, 12.907], [10.167, 6.987, 8.176], [9.918, 6.9, 12.148], [6.085, 9.986, 10.848], [7.041, 9.863, 13.252], [7.506, 3.908, 5.082], [1.609, 8.581, 10.491], [5.044, 10.033, 9.623], [3.308, 9.922, 7.299], [10.408, 2.935, 11.577], [5.055, 7.336, 6.137], [0.525, 9.637, 9.849], [9.081, 7.558, 9.244], [6.44, 5.654, 9.777], [6.138, 1.908, 13.676], [9.528, 9.058, 9.676], [2.467, 6.293, 12.397], [1.452, 8.335, 6.395], [1.031, 9.946, 8.396], [2.919, 7.742, 9.906], [3.241, 6.628, 11.016], [5.306, 8.948, 5.913], [0.884, 6.25, 12.068], [9.914, 8.432, 12.746], [5.923, 6.235, 5.272], [10.247, 4.506, 8.581], [1.723, 9.815, 6.974], [6.281, 4.722, 5.843], [6.855, 5.044, 7.332], [4.933, 3.802, 5.915], [8.547, 2.899, 7.251], [9.44, 5.187, 6.178], [0.447, 2.175, 7.844], [0.943, 2.064, 6.274], [4.836, 10.209, 6.872], [2.854, 4.243, 14.432], [8.826, 2.682, 11.301], [7.42, 6.906, 15.116], [9.462, 0.998, 18.701], [0.639, 6.377, 22.855], [0.634, 8.819, 22.917], [9.389, 2.431, 22.494], [2.385, 6.426, 20.896], [4.134, 6.376, 22.853], [2.386, 1.178, 20.912], [2.385, 7.672, 22.485], [6.062, 5.48, 15.055], [4.047, 4.82, 15.385], [9.385, 9.151, 21.103], [2.226, 9.822, 14.269], [5.888, 2.431, 22.494], [4.15, 0.08, 19.103], [5.764, 1.348, 18.72], [8.924, 6.104, 13.139], [2.12, 6.475, 18.809], [5.882, 6.43, 20.896], [3.325, 2.694, 14.131], [0.638, 5.013, 21.378], [2.386, 3.896, 21.097], [7.637, 8.819, 22.918], [0.636, 3.575, 22.913], [7.546, 0.178, 19.305], [9.386, 7.674, 22.487], [0.426, 2.075, 15.676], [2.737, 8.165, 17.942], [7.65, 5.102, 19.305], [5.604, 2.695, 17.081], [5.999, 0.133, 17.115], [9.386, 6.091, 18.656], [4.136, 10.265, 21.394], [0.351, 7.462, 18.453], [9.389, 6.426, 20.9], [4.124, 4.114, 17.537], [7.637, 10.267, 21.397], [5.888, 3.901, 21.099], [7.637, 1.133, 22.871], [2.387, 2.428, 22.495], [0.636, 10.265, 21.395], [9.39, 3.897, 21.095], [7.64, 5.013, 21.376], [0.64, 1.132, 22.871], [4.134, 8.817, 22.915], [0.774, 3.756, 16.843], [4.137, 1.131, 22.87], [7.52, 4.105, 15.28], [4.157, 5.465, 19.194], [9.448, 9.987, 17.476], [4.037, 2.636, 19.03], [5.887, 9.155, 21.107], [7.64, 3.576, 22.909], [5.887, 1.182, 20.912], [5.885, 7.673, 22.485], [1.369, 4.47, 14.964], [4.223, 9.33, 17.302], [2.42, 0.148, 16.955], [4.136, 5.012, 21.378], [2.385, 9.151, 21.104], [5.814, 4.977, 13.159], [9.387, 1.178, 20.914], [8.229, 2.219, 17.664], [7.634, 6.378, 22.849], [0.824, 0.016, 19.29], [2.368, 1.42, 18.67], [2.29, 5.084, 17.404], [7.945, 7.435, 18.29], [4.136, 3.574, 22.911], [7.251, 2.273, 15.997], [2.105, 1.349, 15.177], [6.168, 6.451, 18.769], [2.698, 2.652, 16.818], [9.749, 5.13, 16.848], [6.478, 3.757, 9.936], [2.748, 7.411, 13.528], [0.601, 5.094, 19.326], [5.711, 5.426, 17.129], [4.316, 8.632, 15.394], [8.939, 5.501, 15.095], [0.776, 9.866, 12.893], [0.521, 0.382, 10.885], [7.519, 9.282, 17.822], [4.957, 3.218, 12.797], [0.827, 9.21, 17.803], [0.57, 2.407, 18.427], [8.015, 8.059, 13.674], [7.113, 5.767, 11.849]]}, "structure_after_r2SCAN": {"cell_angstrom": [10.5, 10.5, 28.0], "elements": "O Si O Si O O Si Si O Si O Si O O O O Si O O O O Si Si O O O Si O O O O O Si O O O O Si O O O O Si O O Si Si Si O O O Si O O Si O O O O O O Si Si O O O O O Si Si Si Si O Hf O O Hf O O O Hf Hf O O O Hf O Hf O Hf O O Hf O O O O Hf O O O O O Hf Hf O O Hf Hf O O Hf Hf O Hf O O Hf O O O O O O O O Hf O Hf O Hf O O O O O O Hf O O O Hf Hf Hf O O Mg O O O O Mg Mg O Mg Mg Mg O Mg Mg", "tags": "0011100001111100010101111001100101010111011010111111001101100000000000111122222221121211112122221211111121212222222221211112222111221212111121111111111111111111", "positions_angstrom": [[10.264, 2.8, 5.359], [2.263, 7.018, 6.904], [5.826, 8.3, 18.015], [7.523, 0.953, 13.371], [4.229, 8.69, 9.714], [3.798, 2.827, 8.148], [10.419, 5.594, 7.399], [8.931, 3.667, 5.868], [3.517, 6.931, 5.9], [3.565, 8.765, 13.947], [3.99, 0.731, 9.77], [3.718, 2.322, 9.753], [7.848, 3.872, 11.337], [1.409, 1.307, 12.983], [2.628, 7.058, 8.484], [5.298, 7.05, 7.724], [6.586, 6.3, 8.316], [8.457, 0.983, 14.667], [7.691, 7.498, 8.382], [9.185, 6.74, 10.632], [1.378, 5.684, 6.72], [1.139, 1.852, 11.515], [6.059, 9.112, 12.165], [8.876, 2.313, 9.639], [2.274, 2.457, 10.508], [4.754, 1.205, 6.207], [3.985, 2.627, 6.544], [8.373, 1.332, 12.02], [4.87, 3.029, 10.634], [5.816, 10.239, 8.178], [1.142, 0.468, 5.989], [6.76, 7.688, 12.119], [9.658, 3.0, 8.429], [4.522, 9.205, 12.675], [2.437, 2.69, 5.996], [3.098, 4.843, 12.803], [10.167, 6.987, 8.176], [10.016, 6.884, 12.086], [6.162, 10.004, 10.796], [7.096, 9.86, 13.215], [7.506, 3.908, 5.082], [1.633, 8.58, 10.473], [5.068, 10.049, 9.626], [3.308, 9.922, 7.299], [10.44, 2.947, 11.543], [5.055, 7.336, 6.137], [0.539, 9.637, 9.855], [9.086, 7.576, 9.232], [6.462, 5.659, 9.772], [6.279, 1.918, 13.639], [9.535, 9.069, 9.673], [2.551, 6.273, 12.339], [1.452, 8.335, 6.395], [1.031, 9.946, 8.396], [2.95, 7.757, 9.892], [3.317, 6.63, 10.961], [5.306, 8.948, 5.913], [0.972, 6.224, 11.982], [10.016, 8.421, 12.67], [5.923, 6.235, 5.272], [10.247, 4.506, 8.581], [1.723, 9.815, 6.974], [6.281, 4.722, 5.843], [6.855, 5.044, 7.332], [4.933, 3.802, 5.915], [8.547, 2.899, 7.251], [9.44, 5.187, 6.178], [0.447, 2.175, 7.844], [0.943, 2.064, 6.274], [4.836, 10.209, 6.872], [3.005, 4.224, 14.33], [8.871, 2.662, 11.261], [7.555, 6.936, 15.026], [9.715, 1.019, 18.525], [0.894, 6.41, 22.67], [0.889, 8.852, 22.732], [9.644, 2.464, 22.309], [2.64, 6.459, 20.712], [4.389, 6.409, 22.669], [2.641, 1.212, 20.728], [2.64, 7.705, 22.301], [6.23, 5.484, 14.927], [4.243, 4.775, 15.234], [9.64, 9.184, 20.919], [2.343, 9.819, 14.17], [6.143, 2.464, 22.31], [4.407, 0.108, 18.921], [6.004, 1.385, 18.572], [9.027, 6.088, 13.065], [2.377, 6.526, 18.641], [6.137, 6.463, 20.711], [3.453, 2.673, 14.004], [0.893, 5.046, 21.194], [2.641, 3.93, 20.912], [7.892, 8.852, 22.734], [0.891, 3.608, 22.728], [7.797, 0.208, 19.112], [9.641, 7.708, 22.302], [0.587, 2.114, 15.67], [3.012, 8.206, 17.788], [7.892, 5.16, 19.119], [5.861, 2.759, 16.977], [6.254, 0.222, 16.91], [9.626, 6.172, 18.509], [4.391, 10.298, 21.21], [0.616, 7.514, 18.287], [9.644, 6.46, 20.715], [4.35, 4.136, 17.411], [7.892, 10.3, 21.212], [6.142, 3.934, 20.915], [7.892, 1.166, 22.687], [2.642, 2.462, 22.31], [0.891, 10.298, 21.211], [9.645, 3.93, 20.91], [7.894, 5.046, 21.191], [0.894, 1.165, 22.686], [4.389, 8.85, 22.73], [0.985, 3.838, 16.822], [4.392, 1.164, 22.685], [7.69, 4.116, 15.135], [4.404, 5.503, 19.033], [9.711, 10.018, 17.287], [4.278, 2.668, 18.901], [6.142, 9.188, 20.922], [7.895, 3.609, 22.725], [6.142, 1.216, 20.728], [6.14, 7.706, 22.301], [1.536, 4.461, 14.881], [4.475, 9.371, 17.14], [2.643, 0.171, 16.814], [4.391, 5.046, 21.193], [2.64, 9.185, 20.919], [5.936, 4.987, 13.035], [9.642, 1.211, 20.729], [8.516, 2.279, 17.508], [7.889, 6.412, 22.665], [1.077, 0.033, 19.112], [2.608, 1.449, 18.544], [2.548, 5.154, 17.228], [8.188, 7.481, 18.084], [4.39, 3.607, 22.726], [7.477, 2.281, 15.891], [2.234, 1.382, 15.114], [6.411, 6.496, 18.594], [2.905, 2.684, 16.703], [9.958, 5.185, 16.714], [6.489, 3.775, 9.96], [2.824, 7.385, 13.475], [0.85, 5.114, 19.11], [5.907, 5.465, 16.972], [4.483, 8.638, 15.241], [9.092, 5.522, 15.008], [0.825, 9.887, 12.899], [0.558, 0.394, 10.869], [7.764, 9.328, 17.611], [5.085, 3.212, 12.763], [1.099, 9.251, 17.618], [0.823, 2.444, 18.355], [8.121, 8.079, 13.592], [7.236, 5.788, 11.783]]}, "notes_on_the_results": {"known_limit": "The melt's height was fixed by an assumed volume for each oxide, mostly near its crystal's, so the added thickness largely repeats that input, and says little about which volumes suit a glass. Also, the blank's own HfO₂ opens about two Si–O–Si bridges a cell, and leaves about four more oxygens on one Si, so a gain in bridges against the blank needn't mean that a layer makes any. "}, "run_times": ["melt and quench of 2 cells with the learned potential PET-MAD, 64 runs (160 atoms): 1,959 to 4,689 s each on 4 vCPUs (AMD EPYC, Intel Xeon).", "r²SCAN relaxation, 128 runs (160 atoms): 95 to 532 s each on 16 vCPUs (AMD EPYC, Intel Xeon).", "HSE06 single point, 4 runs (160 atoms): 400 to 609 s each on 16 vCPUs (AMD EPYC, Intel Xeon)."]}